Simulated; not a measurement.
{"formula": "La3TaO7", "space_group": "Cmcm", "property": "phonon spectrum", "method": {"name": "harmonic phonons by finite displacements in r²SCAN", "program": "Our DFT code for the forces and phonopy 4.13 for the interpolation, with our own scripts for the force constants and sums", "known_error": "In our tests of r²SCAN, 11 of 136 crystals with a measured structure had an imaginary mode, and in 7 crystals whose lowest mode was at 20i to 73i cm⁻¹, VASP's lay within 9 cm⁻¹ of it."}, "notes": ["The force constants are from frozen waves at 6 distinct wavevectors, on a superlattice that is at least 13 Å across.", "The LO–TO splitting is from Born charges and ε∞ found by perturbation theory in our DFT code with r²SCAN.", "The zone's boundary is listed only where a wave doubles the cell.", "The dispersion's lines are in the reciprocal axes of the conventional cell, and run from Γ up to the wave that doubles the primitive cell. A point with * is interpolated, which is least sure for the lowest branches, and can make a real mode imaginary. At ζ = 0 the longitudinal modes have their shift for that direction.", "A negative frequency is an imaginary one.", "Wavevectors q are in the reciprocal axes of the conventional cell.", "The values leave out spin–orbit coupling.", "The remaining notes are on the crystal's structure and ground state.", "In a wide-gap oxide of Ti, V, Nb, Ta, Mo or W, the gap in r²SCAN is typically 0 to 15% below the measured edge of absorption, by our tests."], "caution": "Some of these results are doubtful; see the notes after them.", "structure": {"cell": {"a": 11.198, "b": 7.58, "c": 7.778}, "sites": [["La", "4a", 0, 0, 0], ["La", "8g", 0.2269, 0.2982, 0.25], ["Ta", "4b", 0, 0.5, 0], ["O", "4c", 0, 0.4375, 0.25], ["O", "8g", 0.1301, 0.0246, 0.25], ["O", "16h", 0.1242, 0.315, 0.533]], "relaxed_in": "r²SCAN", "starting_structure": "a calculated one from the Materials Project"}, "values": {"has_imaginary_modes": true, "most_imaginary_frequency_cm-1": -42, "most_imaginary_at": "q = (1, 0, 0)", "highest_frequency_cm-1": 843, "optical_frequencies_at_gamma_cm-1": [-32, -4, 76, 81, 83, 84, 91, 110, 111, 117, 120, 120, 123, 124, 129, 149, 149, 168, 175, 184, 185, 188, 207, 217, 218, 225, 230, 244, 263, 263, 270, 270, 296, 300, 301, 303, 307, 316, 323, 326, 349, 355, 369, 371, 391, 406, 407, 435, 435, 436, 446, 446, 448, 451, 506, 526, 527, 545, 582, 594, 620, 715, 843], "frequencies_at_zone_boundary_cm-1": {"q = (1, 0, 0)": [-42, -23, 58, 72, 76, 80, 85, 88, 91, 94, 94, 97, 100, 108, 120, 121, 135, 138, 142, 151, 156, 167, 177, 185, 214, 224, 225, 227, 230, 240, 247, 247, 262, 269, 283, 291, 304, 305, 308, 325, 329, 338, 344, 355, 356, 357, 368, 375, 402, 404, 417, 460, 463, 463, 490, 498, 512, 518, 522, 547, 575, 584, 610, 635, 722, 841], "q = (1, 0, 1/2)": [-29, -29, 70, 70, 87, 87, 87, 87, 94, 94, 98, 98, 115, 115, 124, 124, 132, 132, 148, 148, 172, 172, 175, 175, 205, 205, 217, 217, 236, 236, 256, 256, 272, 272, 281, 281, 302, 302, 310, 310, 337, 337, 354, 354, 368, 368, 373, 373, 387, 387, 437, 437, 463, 463, 496, 496, 516, 516, 572, 572, 584, 584, 586, 586, 795, 795], "q = (0, 0, 1/2)": [-15, -15, 61, 61, 73, 73, 93, 93, 101, 101, 108, 108, 114, 114, 128, 128, 137, 137, 155, 155, 159, 159, 171, 171, 189, 189, 227, 227, 237, 237, 275, 275, 276, 276, 285, 285, 287, 287, 320, 320, 331, 331, 352, 352, 370, 370, 385, 385, 415, 415, 433, 433, 435, 435, 485, 485, 486, 486, 520, 520, 593, 593, 625, 625, 800, 800], "q = (1/2, 1/2, 1/2)": [47, 47, 58, 58, 81, 81, 92, 92, 94, 94, 100, 100, 120, 120, 131, 131, 145, 145, 156, 156, 168, 168, 178, 178, 193, 193, 232, 232, 239, 239, 254, 254, 269, 269, 276, 276, 304, 304, 318, 318, 335, 335, 349, 349, 362, 362, 376, 376, 398, 398, 440, 440, 447, 447, 488, 488, 496, 496, 562, 562, 592, 592, 604, 604, 794, 794], "q = (1/2, 1/2, 0)": [51, 53, 55, 58, 59, 59, 80, 91, 95, 96, 106, 109, 110, 111, 119, 131, 133, 138, 148, 148, 156, 168, 177, 200, 206, 207, 211, 226, 238, 243, 254, 254, 267, 270, 273, 294, 299, 311, 319, 319, 324, 332, 333, 355, 361, 362, 377, 381, 392, 423, 425, 431, 445, 455, 459, 506, 507, 512, 529, 534, 581, 583, 615, 643, 718, 842]}, "dispersion_cm-1": {"(ζ, 0, 0)": {"ζ = 0": [-32, -4, 0, 0, 0, 76, 82, 83, 84, 91, 110, 111, 117, 120, 120, 123, 124, 129, 149, 168, 175, 183, 184, 185, 188, 207, 217, 218, 225, 230, 244, 263, 263, 270, 295, 296, 300, 301, 307, 316, 323, 324, 349, 355, 369, 371, 391, 406, 406, 407, 435, 436, 446, 446, 448, 451, 499, 506, 526, 545, 582, 594, 620, 647, 715, 843], "ζ = 1/2*": [-36, -22, 42, 49, 78, 78, 82, 84, 88, 101, 103, 106, 107, 109, 110, 124, 128, 132, 143, 155, 159, 170, 179, 185, 207, 216, 221, 225, 229, 242, 245, 259, 267, 269, 290, 292, 292, 311, 315, 317, 317, 323, 344, 356, 363, 368, 376, 392, 403, 405, 423, 447, 454, 463, 464, 473, 509, 515, 534, 534, 583, 586, 616, 642, 719, 842], "ζ = 1": [-42, -23, 58, 72, 76, 80, 85, 88, 91, 94, 94, 97, 100, 108, 120, 121, 135, 138, 142, 151, 156, 167, 177, 185, 214, 224, 225, 227, 230, 240, 247, 247, 262, 269, 283, 291, 304, 305, 308, 325, 329, 338, 344, 355, 356, 357, 368, 375, 402, 404, 417, 460, 463, 463, 490, 498, 512, 518, 522, 547, 575, 584, 610, 635, 722, 841]}, "(0, ζ, 0)": {"ζ = 0": [-32, 0, 0, 0, 60, 76, 81, 83, 84, 110, 111, 117, 120, 120, 120, 123, 129, 149, 149, 159, 168, 175, 183, 185, 188, 207, 218, 221, 225, 230, 253, 263, 263, 270, 270, 296, 300, 301, 303, 307, 323, 326, 349, 355, 369, 371, 391, 398, 406, 425, 435, 435, 446, 446, 448, 451, 494, 506, 527, 545, 582, 594, 620, 642, 715, 843], "ζ = 1/2*": [39, 49, 53, 59, 60, 65, 83, 91, 92, 94, 101, 107, 108, 113, 118, 126, 145, 147, 149, 156, 159, 165, 176, 191, 206, 209, 214, 219, 240, 241, 243, 254, 266, 267, 289, 290, 298, 317, 319, 319, 327, 336, 336, 337, 358, 375, 376, 379, 393, 422, 426, 433, 442, 454, 462, 501, 507, 516, 531, 537, 578, 585, 622, 629, 718, 842], "ζ = 1": [-42, -23, 58, 72, 76, 80, 85, 88, 91, 94, 94, 97, 100, 108, 120, 121, 135, 138, 142, 151, 156, 167, 177, 185, 214, 224, 225, 227, 230, 240, 247, 247, 262, 269, 283, 291, 304, 305, 308, 325, 329, 338, 344, 355, 356, 357, 368, 375, 402, 404, 417, 460, 463, 463, 490, 498, 512, 518, 522, 547, 575, 584, 610, 635, 722, 841]}, "(0, 0, ζ)": {"ζ = 0": [-21, -4, 0, 0, 0, 76, 81, 84, 89, 91, 110, 112, 117, 120, 120, 123, 124, 129, 149, 149, 168, 175, 183, 185, 188, 217, 218, 225, 230, 244, 257, 263, 270, 270, 287, 296, 300, 301, 303, 316, 323, 326, 349, 355, 369, 371, 391, 406, 407, 430, 435, 435, 436, 446, 448, 451, 506, 508, 526, 527, 545, 594, 620, 682, 715, 843], "ζ = 1/4*": [-19, -8, 35, 38, 60, 81, 85, 86, 95, 102, 104, 106, 116, 121, 122, 127, 129, 136, 146, 151, 160, 162, 181, 185, 190, 204, 211, 232, 243, 246, 251, 269, 271, 274, 288, 289, 300, 304, 307, 313, 315, 333, 356, 361, 364, 368, 382, 401, 408, 424, 433, 434, 436, 437, 465, 466, 499, 509, 513, 524, 567, 603, 613, 655, 751, 833], "ζ = 1/2": [-15, -15, 61, 61, 73, 73, 93, 93, 101, 101, 108, 108, 114, 114, 128, 128, 137, 137, 155, 155, 159, 159, 171, 171, 189, 189, 227, 227, 237, 237, 275, 275, 276, 276, 285, 285, 287, 287, 320, 320, 331, 331, 352, 352, 370, 370, 385, 385, 415, 415, 433, 433, 435, 435, 485, 485, 486, 486, 520, 520, 593, 593, 625, 625, 800, 800]}}, "density_of_states": {"bin_width_cm-1": 50, "percent_of_modes": [2, 12, 13, 9, 8, 9, 10, 9, 6, 5, 4, 4, 3, 0, 1, 1, 2], "percent_imaginary": 0.7}, "mean_frequency_cm-1": null, "zero_point_energy_meV_per_atom": null, "vibrational_entropy_J_per_K_mol_atoms": null, "isochoric_heat_capacity_J_per_K_mol_atoms": null}, "ground_state": {"method": "r²SCAN", "program": "our DFT code", "energy_above_hull_meV_per_atom": 0, "magnetic_order": "none"}, "notes_on_the_results": {"notes": ["There are imaginary modes at 4 of the 6 wavevectors that were calculated. The lowest calculated mode is 42i cm⁻¹ at the zone-boundary point q = (1, 0, 0). It has 82% of its kinetic energy on La and 17% on O, and moves the atoms mostly along b. La moves furthest. So the crystal would distort at 0 K, unless zero-point motion prevents it. Heat can make such a structure stable, which harmonic phonons can't show.", "The optical frequencies at Γ are without the shift of the longitudinal modes, which takes none above the highest.", "The sums over the modes don't count as values, since they need every mode to be real. With every imaginary mode, which is 0.7% of all, taken as a real one of the same size, the sums over the zone give a mean frequency of 292 cm⁻¹, a zero-point energy of 54.4 meV per atom, and at 298 K an entropy of 24.8 and a heat capacity of 20.5 J/(K·mol of atoms). The lowest gap in the spectrum runs from 682 to 715 cm⁻¹.", "The remaining notes are on the crystal's structure and ground state.", "Learned potentials relaxed some other structures of this formula and put them higher, and DFT didn't calculate them, so one may still be lower."]}, "run_times": {"this_property": ["Our DFT code, r²SCAN single point (22 atoms, 48 k-points): 30 s on 4 vCPUs (Intel Xeon).", "Our DFT code, r²SCAN single point, 90 runs: from 15 s (22 atoms, 48 k-points) to 83 s (44 atoms, 24 k-points) on 16 vCPUs, summing to 65 min.", "Our DFT code, r²SCAN DFPT permittivity and Born charges with their ground state (22 atoms, 36 k-points, 192-point k-mesh for the field's response in a reduced basis): 6.3 min on 16 vCPUs (Intel Xeon).", "phonopy, phonon spectrum and thermal properties from given force constants (22 atoms): 5 s on 4 vCPUs (AMD EPYC).", "phonopy, phonon density of states from given force constants (22 atoms): 3 s on 4 vCPUs (AMD EPYC).", "phonopy, phonon dispersion from given force constants (22 atoms): 2 s on 4 vCPUs (AMD EPYC).", "Together these used 19 vCPU-hours."]}}